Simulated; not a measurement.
{"formula": "Mn2TiAl", "space_group": "P4/mmm", "property": "plasma frequency and Fermi velocity", "method": {"name": "r²SCAN", "program": "The DFT code and BoltzTraP2 26.3.1", "known_error": "In our tests on 28 metals, its plasma frequencies missed the measured ones by 13% in the median and were mostly too high, most of all in the magnets Fe and FeSn, at 1.7 and 2.6 times the measured."}, "notes": ["BoltzTraP2 interpolated the bands from 429 irreducible k-points. The sums over the Fermi surface are at 300 K, without spin–orbit coupling. The plasma frequency is Drude's, unscreened. All electrons are taken to have one mean free path λ, which isn't calculated. Correlations that make electrons heavier are left out.", "These are the figures of the magnetic order that is given, and can change much with that order.", "The remaining notes are on the crystal's structure and ground state.", "r²SCAN can give a metal moments that are too large, or that the real one lacks, and can choose the wrong order.", "r²SCAN's large moments on Mn made several metals' volumes over 5% too large in our tests."], "caution": "Some of these results are doubtful; see the notes after them.", "structure": {"cell": {"a": 3.192, "c": 5.785}, "sites": [["Mn", "2g", 0, 0, 0.2486], ["Ti", "1c", 0.5, 0.5, 0], ["Al", "1d", 0.5, 0.5, 0.5]], "relaxed_in": "r²SCAN", "starting_structure": "a calculated one from the Open Quantum Materials Database"}, "values": {"plasma_frequency_eV": 3.0, "rms_fermi_velocity_1e5_m_per_s": 3.64, "resistivity_times_mean_free_path_1e-16_ohm_m2": 20.1, "lowest_plasma_frequency_eV": 0.2, "highest_plasma_frequency_eV": 3.67, "resistivity_times_mean_free_path_along_best_axis_1e-16_ohm_m2": 13.4, "resistivity_times_mean_free_path_along_worst_axis_1e-16_ohm_m2": null}, "ground_state": {"method": "r²SCAN", "program": "dft", "energy_above_hull_meV_per_atom": 17, "magnetic_order": "antiferromagnetic"}, "notes_on_the_results": {"notes": ["The plasma frequency is 3.67 eV in the ab plane and 0.20 along c, with a root mean square of 3.00. On their own k-mesh, these sums have 0.38 states per eV and atom at the Fermi level.", "The resistivity times λ is 13.4 × 10⁻¹⁶ Ω m² in the ab plane and 4800 along c, with a harmonic mean of 20.1. A product of over 999 isn't given as a value, since it is only rough, and the k-mesh's noise can make it far too low.", "A plasma frequency under 0.2 eV may be mostly the k-mesh's noise.", "The remaining notes are on the crystal's structure and ground state.", "The crystal lies 17 meV per atom above another structure of this formula, one from the Materials Project in space group Fm-3m.", "Against the structure on which the magnetic orders were first compared, the lowest one's relaxation strains the crystal by up to 3.1%."]}, "run_times": {"this_property": ["r²SCAN single point with band energies, 5 runs (8 atoms, 1,800 k-points, spin-polarised): from 13 s (bands at 72 k-points) to 20 s (bands at 429 k-points) on 16 vCPUs (Intel Xeon), summing to 83 s.", "BoltzTraP2, band interpolation and Boltzmann transport, 3 runs (8 atoms, 12 bands): from 4 s (72 irreducible k-points) to 8 s (429 irreducible k-points) on 4 vCPUs (AMD EPYC), summing to 16 s.", "Together these used 23 vCPU-minutes."]}}